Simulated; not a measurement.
{"formula": "Ca2IrSb2", "space_group": "C2/m", "property": "plasma frequency and Fermi velocity", "method": {"name": "r²SCAN+rVV10", "program": "The DFT code and BoltzTraP2 26.3.1", "known_error": "In our tests on 28 metals, its plasma frequencies missed the measured ones by 13% in the median and were mostly too high, most of all in the magnets Fe and FeSn, at 1.7 and 2.6 times the measured."}, "notes": ["BoltzTraP2 interpolated the bands from 1876 irreducible k-points. The sums over the Fermi surface are at 300 K, without spin–orbit coupling. The plasma frequency is Drude's, unscreened. All electrons are taken to have one mean free path λ, which isn't calculated. Correlations that make electrons heavier are left out."], "structure": {"cell": {"a": 10.98, "b": 4.566, "c": 11.092, "beta": 116.92}, "sites": [["Ca", "4i", 0.0032, 0, 0.3353], ["Ca", "4i", 0.1867, 0, 0.1212], ["Ir", "4i", 0.2774, 0, 0.6601], ["Sb", "4i", 0.3381, 0, 0.4465], ["Sb", "4i", 0.4821, 0, 0.1245]], "relaxed_in": "r²SCAN+rVV10", "starting_structure": "a calculated one from the Alexandria database"}, "values": {"plasma_frequency_eV": 2.94, "rms_fermi_velocity_1e5_m_per_s": 4.16, "resistivity_times_mean_free_path_1e-16_ohm_m2": 26.2, "lowest_plasma_frequency_eV": 1.93, "highest_plasma_frequency_eV": 3.61, "resistivity_times_mean_free_path_along_best_axis_1e-16_ohm_m2": 19.6, "resistivity_times_mean_free_path_along_worst_axis_1e-16_ohm_m2": 55.1}, "ground_state": {"method": "r²SCAN+rVV10", "program": "dft", "energy_above_hull_meV_per_atom": 67, "magnetic_order": "none"}, "notes_on_the_results": {"notes": ["The plasma frequency is 3.61 eV along b, 3.04 at 18° from the normal to the ab plane and 1.93 at 18° from a, with a root mean square of 2.94. On their own k-mesh, these sums have 0.47 states per eV and atom at the Fermi level.", "The resistivity times λ is 19.6 × 10⁻¹⁶ Ω m² along b, 22.1 at 14° from the normal to the ab plane and 55.1 at 14° from a, with a harmonic mean of 26.2."]}, "run_times": {"this_property": ["r²SCAN+rVV10 single point with band energies, 8 runs (10 atoms, 200 k-points): from 12 s (bands at 86 k-points) to 34 s (bands at 938 k-points) on 16 vCPUs (AMD EPYC), summing to 3.4 min.", "BoltzTraP2, band interpolation and Boltzmann transport, 4 runs (10 atoms, 5 bands): from 3 s (86 irreducible k-points) to 17 s (1,876 irreducible k-points) on 4 vCPUs (AMD EPYC), summing to 27 s.", "Together these used 56 vCPU-minutes."]}}